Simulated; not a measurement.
{"material": "amorphous Al₆₉B₃₁ oxynitride with 28% N", "family": "silicate glasses and oxynitrides", "design": {"base": "Al", "second": "B", "second_percent": 31, "third": null, "third_percent": 0, "fourth": null, "fourth_percent": 0, "nitrogen": 28}, "nominal_atomic_percent": {"Al": 29.8, "B": 13.39, "N": 15.91, "O": 40.91}, "method": "One cell of this glass, which learned potentials quenched from the melt and DFT then relaxed. One cell's values scatter about the glass's. Springs kept the hot anions from pairing. So fast a quench leaves more disorder than a real glass has, and the composition may really crystallise or unmix. VASP then calculated the cells in r²SCAN+rVV10 at one k-point, without spin. A cell counts as relaxed if no force is over 0.15 eV/Å. A learned potential proposes how the ions follow a strain or a field, and directions in which it slides are pinned. That can leave one cell's modulus a fifth too high. The moduli are Voigt's averages, an upper bound. Neighbours are counted within 1.32 times the cation's usual distance to its three nearest anions, and their means are over the cations. The mean bond length averages each kind of bond's median. The formation energy is from the elements' crystals and molecules, whose runs had their own cutoff and k-meshes, with no correction. The electrons' responses are plain r²SCAN's. The spectrum is of independent electrons on a finer mesh, with the empty bands raised by HSE06's shift. Tauc's line is fitted where α is 30,000 to 200,000 per cm, and no gap is given where it ends well below the cells' lowest transitions. The index is at 633 nm, from ε∞ in a finite field, with that spectrum's dispersion.", "check_against_measurements": {"summary": "Against measurements on dense films and bulk glasses of oxides and oxynitrides, this method's mean error, and its root-mean-square error in a change, were: density 1% low and 5% (45 cases); Young's modulus 18% low and 21% (29 cases); index 1% high and 3% (34 cases); dielectric constant κ 3% low and 37% (76 cases); Tauc gap 13% low and 23% (31 cases, and 1 with no value). Over amorphous materials of all sorts, they were 1% high and 2% for 50 bond lengths, and 1% high and 13% for 53 coordination numbers. No formation energy or thermal conductivity was compared.", "properties": {"density": {"bar": "met", "least_change_taken_as_resolved": "12%"}, "Young's modulus": {"bar": "missed, with an error in a change of 21% (23% among films), against a bar of 11% and 64% for predicting no change", "least_change_taken_as_resolved": "26%"}, "refractive index": {"bar": "missed, with an error in a change of 4.1% among films, against a bar of 3.5% and 19% for predicting no change", "least_change_taken_as_resolved": "7%"}, "dielectric constant κ": {"bar": "missed, with an error in a change of 37% (45% among films), against a bar of 15% and 90% for predicting no change", "least_change_taken_as_resolved": "45%"}, "Tauc gap": {"bar": "missed, with an error in a change of 23%, against a bar of 9% and 39% for predicting no change", "least_change_taken_as_resolved": "26%"}, "mean bond length": {"bar": "missed, with an error in a change of 2.7% among films, against a bar of 2% and 22% for predicting no change", "least_change_taken_as_resolved": "4%"}, "mean coordination number": {"bar": "missed, with an error in a change of 13% (15% among films), against a bar of 10% and 69% for predicting no change", "least_change_taken_as_resolved": "17%"}}}, "atoms_in_the_cell": {"Al": 29, "B": 13, "N": 16, "O": 39}, "density_g_per_cm3": 2.979, "youngs_modulus_gpa": 184.197, "mean_coordination": 4.19, "mean_bond_length_angstrom": 1.749, "formation_energy_ev_per_atom": -2.468, "static_dielectric_constant": 8.219, "refractive_index": 1.771, "tauc_gap_ev": 5.35, "bulk_modulus_gpa": 134.116, "shear_modulus_gpa": 72.456, "electronic_dielectric_constant": 3.074, "hse06_gap_between_levels_at_gamma_ev": 4.739, "failures": [], "structure_from_the_learned_potential": {"cubic_cell_side_angstrom": 9.96, "positions_angstrom": {"Al": [[3.177, 2.88, 5.944], [3.245, 7.409, 0.439], [3.581, 5.509, 5.44], [6.8, 9.843, 6.184], [4.012, 8.559, 5.225], [2.098, 8.469, 3.213], [1.352, 9.733, 0.294], [5.68, 3.636, 4.693], [9.503, 7.488, 0.283], [5.087, 9.95, 1.229], [7.451, 2.783, 6.833], [1.485, 0.509, 6.439], [0.514, 2.553, 2.078], [8.291, 5.482, 5.593], [9.326, 9.795, 8.094], [6.445, 7.632, 1.368], [3.405, 1.45, 3.532], [4.506, 3.579, 8.173], [7.533, 2.539, 9.387], [6.877, 7.91, 4.164], [2.624, 4.763, 0.523], [9.774, 4.745, 8.245], [3.382, 6.484, 7.891], [2.264, 2.086, 9.143], [4.297, 6.277, 3.011], [3.826, 9.542, 8.033], [4.957, 2.549, 0.828], [8.177, 0.301, 1.185], [8.371, 1.971, 4.156]], "B": [[8.888, 6.558, 2.848], [7.38, 7.906, 8.457], [9.762, 5.006, 1.11], [7.468, 3.474, 2.056], [1.217, 5.147, 6.096], [9.274, 4.318, 3.393], [5.661, 1.182, 8.392], [5.942, 6.841, 6.631], [0.104, 2.524, 8.125], [9.559, 8.999, 5.003], [9.704, 9.678, 2.73], [1.322, 3.047, 4.442], [5.825, 6.102, 9.085]], "N": [[9.831, 5.364, 6.559], [8.856, 4.017, 1.946], [8.926, 5.609, 3.883], [0.578, 1.22, 7.9], [4.554, 6.952, 6.315], [0.396, 8.945, 3.766], [7.69, 1.407, 5.725], [9.041, 1.007, 2.687], [3.572, 3.31, 9.913], [6.714, 3.075, 0.959], [5.496, 0.118, 7.527], [6.488, 6.876, 8.025], [1.946, 4.218, 5.201], [6.118, 2.559, 8.14], [8.75, 3.174, 8.144], [9.839, 3.174, 4.05]], "O": [[2.116, 8.475, 1.406], [3.101, 7.191, 4.06], [5.296, 1.036, 9.771], [3.425, 5.966, 1.576], [1.797, 1.812, 5.304], [3.272, 2.261, 7.58], [5.726, 9.062, 4.946], [3.64, 7.969, 8.738], [7.874, 8.86, 7.594], [4.644, 4.931, 4.033], [7.973, 7.534, 2.671], [0.158, 9.312, 6.218], [7.804, 7.945, 9.805], [2.785, 0.325, 9.293], [4.417, 1.38, 2.084], [7.079, 4.155, 5.784], [4.407, 4.145, 6.402], [2.238, 5.985, 6.628], [1.09, 3.478, 8.51], [0.365, 8.65, 9.11], [6.709, 9.507, 1.715], [9.444, 5.612, 9.73], [3.238, 9.673, 3.84], [6.945, 6.734, 5.628], [2.948, 9.44, 6.469], [1.125, 1.529, 0.709], [8.251, 0.873, 9.506], [4.733, 5.361, 8.611], [6.126, 6.132, 0.427], [1.048, 4.285, 1.223], [4.706, 8.304, 0.994], [2.307, 6.091, 9.363], [7.045, 3.128, 3.396], [8.209, 8.843, 4.949], [4.409, 2.312, 4.708], [2.029, 2.568, 3.142], [9.644, 9.143, 1.382], [9.799, 6.415, 1.778], [5.718, 7.206, 3.005]]}}, "structure_relaxed_by_dft": {"cubic_cell_side_angstrom": 9.957, "positions_angstrom": {"Al": [[3.184, 2.875, 5.945], [3.236, 7.404, 0.441], [3.587, 5.502, 5.44], [6.797, 9.848, 6.172], [4.01, 8.546, 5.229], [2.089, 8.458, 3.217], [1.338, 9.729, 0.295], [5.689, 3.631, 4.69], [9.505, 7.491, 0.277], [5.078, 9.932, 1.228], [7.444, 2.802, 6.836], [1.493, 0.503, 6.432], [0.535, 2.569, 2.075], [8.294, 5.499, 5.593], [9.335, 9.772, 8.055], [6.446, 7.625, 1.381], [3.409, 1.439, 3.541], [4.504, 3.579, 8.176], [7.531, 2.534, 9.39], [6.874, 7.914, 4.163], [2.616, 4.758, 0.528], [9.787, 4.749, 8.25], [3.384, 6.489, 7.887], [2.262, 2.086, 9.144], [4.291, 6.272, 3.01], [3.829, 9.538, 8.039], [4.945, 2.536, 0.836], [8.168, 0.286, 1.168], [8.359, 1.967, 4.142]], "B": [[8.908, 6.57, 2.856], [7.376, 7.905, 8.453], [9.747, 5.014, 1.112], [7.457, 3.49, 2.046], [1.222, 5.143, 6.089], [9.271, 4.328, 3.394], [5.66, 1.179, 8.388], [5.943, 6.839, 6.63], [0.102, 2.52, 8.12], [9.553, 8.998, 5.001], [9.686, 9.671, 2.728], [1.326, 3.049, 4.433], [5.829, 6.096, 9.086]], "N": [[9.834, 5.349, 6.555], [8.827, 4.055, 1.942], [8.967, 5.622, 3.892], [0.569, 1.222, 7.875], [4.553, 6.95, 6.312], [0.389, 8.945, 3.766], [7.679, 1.428, 5.724], [9.01, 0.989, 2.688], [3.565, 3.304, 9.917], [6.702, 3.059, 0.965], [5.499, 0.116, 7.523], [6.495, 6.865, 8.026], [1.953, 4.219, 5.188], [6.116, 2.561, 8.142], [8.748, 3.181, 8.146], [9.845, 3.168, 4.019]], "O": [[2.11, 8.477, 1.407], [3.095, 7.179, 4.064], [5.285, 1.026, 9.772], [3.419, 5.957, 1.577], [1.81, 1.805, 5.298], [3.27, 2.269, 7.587], [5.716, 9.059, 4.944], [3.652, 7.967, 8.745], [7.866, 8.858, 7.579], [4.65, 4.928, 4.033], [7.971, 7.528, 2.678], [0.162, 9.293, 6.226], [7.802, 7.952, 9.805], [2.766, 0.324, 9.285], [4.405, 1.362, 2.084], [7.076, 4.178, 5.791], [4.407, 4.142, 6.403], [2.246, 5.973, 6.636], [1.095, 3.475, 8.522], [0.371, 8.647, 9.095], [6.702, 9.494, 1.711], [9.436, 5.621, 9.725], [3.23, 9.659, 3.849], [6.954, 6.747, 5.624], [2.952, 9.428, 6.474], [1.119, 1.529, 0.711], [8.247, 0.873, 9.491], [4.728, 5.359, 8.612], [6.137, 6.126, 0.434], [1.041, 4.28, 1.232], [4.701, 8.282, 1.008], [2.301, 6.088, 9.363], [7.047, 3.148, 3.404], [8.196, 8.867, 4.94], [4.418, 2.307, 4.71], [2.044, 2.559, 3.134], [9.643, 9.141, 1.369], [9.815, 6.43, 1.78], [5.716, 7.195, 3.016]]}}, "run_times": ["melt and quench on the learned potential PET-MAD-S 1.6 (with VASP's single points, to correct its pressure), 6 runs (97 to 102 atoms): 2,567 to 3,614 s each on 4 vCPUs (Intel Xeon).", "r²SCAN+rVV10 relaxation in VASP, 6 runs (97 to 102 atoms): 227 to 551 s each on 16 vCPUs (AMD EPYC, Intel Xeon).", "r²SCAN response to a field in VASP, 4 runs (97 to 102 atoms): 422 to 831 s each on 16 vCPUs (AMD EPYC, Intel Xeon).", "r²SCAN+rVV10 force constants in VASP, 4 runs (97 to 102 atoms): 415 to 851 s each on 16 vCPUs (AMD EPYC, Intel Xeon).", "r²SCAN+rVV10 elastic constants in VASP, 6 runs (97 to 102 atoms): 381 to 776 s each on 16 vCPUs (AMD EPYC, Intel Xeon).", "HSE06 levels in VASP, 4 runs (97 to 102 atoms): 57 to 128 s each on 16 vCPUs (AMD EPYC, Intel Xeon).", "r²SCAN optical spectrum in VASP, 4 runs (97 to 102 atoms): 255 to 435 s each on 16 vCPUs (AMD EPYC)."]}